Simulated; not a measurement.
{"formula": "Ga2ZrF6", "space_group": "C2/m", "property": "orbital make-up of the electronic states", "method": {"name": "r²SCAN+rVV10, with Löwdin's projections of the states", "program": "our DFT code", "known_error": "In our tests on 61 crystals, our DFT code and VASP agreed within 0.05 eV on a centre and 1 point on a share nine times in ten, but another choice of orbitals often changes a share by 10 to 60% of itself, and typically moves a centre by 0.1 eV, or by 0.3 for an early metal's d and 0.7 for a metal's p."}, "notes": ["Our DFT code projects the states on free atoms' orbitals, made orthogonal by Löwdin's method, and our own script averages over energy, so counts and shares are approximate.", "A shell's centre is the mean energy of the middle 80% of its filled states, over all its element's atoms, and its marks are the means around their 10% and 90% points. Its count includes its share of the bonds, so a formally empty shell has one too.", "What a shell has below the lowest energy that is counted, as in the 2s bands of N, O and F, is left out, so its count can be short.", "Energies are from the valence-band top, and states are counted down to −12 eV, or −17 for Ga 4s. A shell may have gaps between its marks, so its centre is a mean and needn't be a level. Weight in a distant band can pull a mark far out, and the centre too.", "The shares of the highest filled and the lowest empty state are means over any states that are degenerate with them. Those within 0.3 eV can differ, since a flatter band nearby can outweigh that state.", "The rest of the states lies in shells that aren't named, such as most elements' outer s, or in no orbital, as between the atoms. Most metals' empty p shells aren't projected on, so their neighbours' counts and shares take in part of that weight.", "The remaining notes are on the crystal's structure and ground state.", "The gap of a halide in r²SCAN+rVV10 is typically 25 to 35% too narrow, by our tests."], "values": {"filled_shells": {"Ga 4s": {"electrons_per_atom": 1.6, "centre_eV": -2.98, "lower_mark_eV": -8.2, "upper_mark_eV": -0.6}, "Ga 4p": {"electrons_per_atom": 0.7, "centre_eV": -4.18, "lower_mark_eV": -7.6, "upper_mark_eV": -0.9}, "Zr 4d": {"electrons_per_atom": 1.5, "centre_eV": -6.8, "lower_mark_eV": -8.2, "upper_mark_eV": -5.2}, "F 2p": {"electrons_per_atom": 5.5, "centre_eV": -5.86, "lower_mark_eV": -7.5, "upper_mark_eV": -4.9}}, "shares_within_0.3_eV_of_the_valence_band_top_percent": {"Ga 4s": 75, "Ga 4p": 14, "F 2p": 10, "the rest": 1}, "shares_within_0.3_eV_of_the_conduction_band_bottom_percent": {"Ga 4p": 71, "Zr 4d": 16, "F 2p": 5, "Ga 4s": 1, "the rest": 8}, "shares_of_the_highest_filled_state_percent": {"Ga 4s": 78, "Ga 4p": 13, "F 2p": 9, "the rest": 1}, "shares_of_the_lowest_empty_state_percent": {"Ga 4p": 78, "Zr 4d": 8, "F 2p": 4, "the rest": 10}}, "structure": {"cell": {"a": 9.456, "b": 5.629, "c": 5.795, "beta": 89.65}, "sites": [["Ga", "4i", 0.342, 0, 0.4289], ["Zr", "2a", 0, 0, 0], ["F", "4i", 0.135, 0, 0.2667], ["F", "8j", 0.1139, 0.2543, 0.8385]], "relaxed_in": "r²SCAN+rVV10", "starting_structure": "a calculated one from the Alexandria database"}, "ground_state": {"method": "r²SCAN+rVV10", "program": "our DFT code", "energy_above_hull_meV_per_atom": 177, "magnetic_order": "none"}, "run_times": {"this_property": ["Our DFT code, r²SCAN+rVV10 single point with density of states (9 atoms, 5×5×5 k-mesh, 1,440-point k-mesh for the density of states): 19 s on 16 vCPUs (AMD EPYC)."]}}